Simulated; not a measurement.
{"formula": "Ti4VN4", "space_group": "I4/m", "property": "magnetic moments under pressure", "method": {"name": "r²SCAN, from cells of slightly less and more volume with the shape and atoms relaxed, at 0 K", "program": "dft", "known_error": "In our tests of r²SCAN on three strongly magnetic metals, the net moment's fall with pressure was within 12% of the measured one in two of them, but three times too small in YFe₂, and in 29 crystals whose d ln m/d ln V was 1 or more, another meta-GGA found no magnetic order in half, and typically differed by a factor of two in the rest."}, "notes": ["The remaining notes are on the crystal's structure and ground state.", "r²SCAN can give a metal moments that are too large, or that the real one lacks, and can choose the wrong order."], "structure": {"cell": {"a": 6.623, "c": 4.227}, "sites": [["Ti", "8h", 0.1902, 0.3905, 0], ["V", "2a", 0, 0, 0], ["N", "8h", 0.1007, 0.7, 0]], "relaxed_in": "r²SCAN", "starting_structure": "a calculated one from the Alexandria database"}, "values": {"log_moment_slope_with_log_volume": 3.62, "hydrostatic_bulk_modulus_GPa": 228}, "ground_state": {"method": "r²SCAN", "program": "dft", "energy_above_hull_meV_per_atom": 25, "magnetic_order": "ferromagnetic"}, "notes_on_the_results": {"notes": ["With 2% less and more volume (steps of 0.02 in ln V), and the shape and atoms relaxed, in the same magnetic order, the pressure changes by +4.75 and −4.36 GPa, which is a bulk modulus of 228 GPa. Each 1% of volume changes a by 0.37% and c by 0.27%.", "The integral of the spin density's size, which is 0.24 μB per atom, changes by −7.72% when squeezed and by +6.75% when stretched, so d ln m/d ln V is 3.62. The net moment changes by −0.076 and +0.077 μB per formula unit."]}, "run_times": {"this_property": ["r²SCAN relaxation in a fixed cell, 7 runs (9 atoms, 1,215 k-points, spin-polarised): from 18 s (2 steps) to 26 s (5 steps) on 16 vCPUs (AMD EPYC), summing to 2.6 min."]}}